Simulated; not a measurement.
{"formula": "BaSr2Al", "space_group": "P4mm", "property": "magnetic ground state among collinear orders", "method": {"name": "r²SCAN", "program": "dft", "known_error": "On metals with no moment on V to Ni or in an f shell in our tests, it told rightly whether a magnet has a net moment or is an antiferromagnet in 4 of 7, gave moments to 7 of 18 that have no magnetic order, and made weak magnets' moments several times too large. Its competing phases and elements may have used any of our builds. Put on one zero, their energies agreed within 0.13 meV per atom in nine of ten, but about one magnetic run in fifty ended in another state."}, "notes": ["The moments are spins alone, and a site's is that within a sphere whose radius is about 0.4 of its atom's shortest bond.", "A label such as Sr1 counts that element's sites, in the structure's order."], "caution": "Some of these results are doubtful; see the notes after them.", "structure": {"cell": {"a": 4.08, "c": 10.988}, "sites": [["Ba", "1a", 0, 0, 0], ["Sr", "1a", 0, 0, 0.3619], ["Sr", "1b", 0.5, 0.5, 0.6685], ["Al", "1b", 0.5, 0.5, 0.195]], "relaxed_in": "r²SCAN", "starting_structure": "a calculated one from the Alexandria database"}, "values": {"magnetic_order": "antiferromagnetic", "kind_of_order_is_decided_in_this_method": true, "net_moment_μB_per_formula_unit": 0.0, "site_moments_μB": {"Sr1": [0.04, -0.04], "Al": [0.17, -0.17]}}, "ground_state": {"method": "r²SCAN", "program": "dft", "energy_above_hull_meV_per_atom": 62}, "notes_on_the_results": {"notes": ["By their coarse meshes of k-points, the list's energies can be several meV off.", "Spins are parallel out to 9.12 Å, and opposed in all of the Al–Al pairs at 10.99 Å and in none at 11.54 Å. The spins form alternating (001) layers, 11.0 Å apart. Only some starts reach its moments, and DFT often gives such a metal moments that the real one lacks, so this one's may not be real.", "This is the lowest state found from 12 collinear starts. The list's distances and energies, per Al, are from rougher runs with fewer k-points, on one structure close to the final one. With the two compared states relaxed and with the full k-points, this state lies 50 meV per Al below the state without moments."]}}